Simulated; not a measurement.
{"formula": "Ba4Fe3MoO12", "space_group": "P4/mmm", "property": "effective masses", "method": {"name": "r²SCAN+U without spin–orbit coupling or phonons, as the bare bands' conductivity masses, averaged over each edge's carriers at 300 K", "program": "The DFT code and BoltzTraP2 26.3.1", "known_error": "We have no test on magnets, whose masses depend strongly on the functional and the U."}, "notes": ["A carrier's mass is the harmonic mean over directions.", "The distance to the next band is the least at one k-point, among the states within 0.1 eV of the edge.", "A density-of-states mass is that of one band with both spins which would hold as many carriers.", "The moments are held in their order, which a real crystal may have lost at 300 K. Another order, even of nearly the same energy, can halve or double a heavy mass.", "The calculated cell is nearly 4 copies of a smaller one. That folds the bands, so the next band can be the same one, brought from another wavevector.", "These masses can depend strongly on the U, and with the same U two codes differed by a quarter in one of our tests. Real carriers in such a crystal may hop as small polarons, which are left out.", "The remaining notes are on the crystal's structure and ground state.", "In our tests on oxides, the gap in r²SCAN with a U missed measured ones by 0.5 eV on average, and was about as often too wide as too narrow.", "r²SCAN+U can choose the wrong magnetic order, or give one to a crystal that really has none."], "caution": "Some of these results are doubtful; see the notes after them.", "values": {"electron_mass_mₑ": 0.91, "electron_masses_by_direction_mₑ": {"in the ab plane": 2.2, "along c": 0.42}, "electron_density_of_states_mass_mₑ": 0.91, "effective_density_of_conduction_states_at_300_K_per_cm3": 2.2e+19, "distance_to_the_next_conduction_band_of_its_spin_eV": 1.53, "distance_to_the_conduction_bottom_of_the_other_spin_eV": 1.04, "hole_mass_mₑ": 0.87, "hole_masses_by_direction_mₑ": {"in the ab plane": 1.6, "along c": 0.46}, "hole_density_of_states_mass_mₑ": 1.5, "effective_density_of_valence_states_at_300_K_per_cm3": 4.6e+19, "distance_to_the_next_valence_band_of_its_spin_eV": 0.17, "distance_to_the_valence_top_of_the_other_spin_eV": 0.06}, "structure": {"cell": {"a": 5.647, "c": 8.127}, "sites": [["Ba", "4i", 0, 0.5, 0.241], ["Fe", "1a", 0, 0, 0], ["Fe", "1b", 0, 0, 0.5], ["Fe", "1c", 0.5, 0.5, 0], ["Mo", "1d", 0.5, 0.5, 0.5], ["O", "2g", 0, 0, 0.2469], ["O", "2h", 0.5, 0.5, 0.266], ["O", "4j", 0.2603, 0.2603, 0], ["O", "4k", 0.2584, 0.2584, 0.5]], "relaxed_in": "r²SCAN+U (U = 2.5 eV on Fe and 2.7 eV on Mo)", "starting_structure": "a guess, made by putting other elements into another crystal's structure, and relaxing or resizing it with learned potentials"}, "ground_state": {"method": "r²SCAN+U", "program": "dft", "energy_above_hull_meV_per_atom": 19, "magnetic_order": "ferrimagnetic"}, "notes_on_the_results": {"notes": ["The gap of these bands, 0.38 eV, is well under HSE06's, 1.04, but HSE06 can overstate the gaps of such compounds, so either may be the nearer.", "The real crystal may be a metal, without these band edges."]}, "run_times": {"this_property": ["r²SCAN+U single point with band energies, 6 runs (20 atoms, 150 k-points, spin-polarised): from 24 s (bands at 30 k-points) to 71 s (bands at 320 k-points) on 16 vCPUs (Intel Xeon), summing to 4.3 min.", "BoltzTraP2, band interpolation and Boltzmann transport (20 atoms, 7 bands, 658 irreducible k-points): 12 s on 4 vCPUs (AMD EPYC).", "Together these used 69 vCPU-minutes."]}}